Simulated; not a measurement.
{"formula": "Na3AcPu2S6", "space_group": "C2/m", "property": "magnetic ground state among collinear orders", "method": {"name": "r²SCAN", "program": "dft", "known_error": "On compounds of Ce, Yb and the actinides in our tests, it told rightly whether a magnet has a net moment or is an antiferromagnet in 29 of 41, and gave moments to 30 of 43 that have no magnetic order."}, "notes": ["The moments are spins alone, and a site's is that within a sphere whose radius is about 0.4 of its atom's shortest bond.", "A label such as S1 counts that element's sites, in the structure's order.", "The values with spin–orbit coupling rest on a further run, with no atom moved and the spins started along c. All the others leave it out. A small change in an actinide's spin doesn't show that the coupling matters little.", "A partly filled 5f shell has several states in r²SCAN, and a calculation can end in one that is up to 0.1 eV per atom above the lowest, with another gap and another ranking of the magnetic orders.", "The moments on plutonium are the spins alone, without the orbital moment, which opposes the spin and is usually as large or larger. The real moments on plutonium, and their order, may be quite different, or they may vanish. With five 5f electrons plutonium's real moment is about 1 μB at most, and with six it is zero, so a larger spin here doesn't mean a larger real moment.", "This is the lowest state found from 13 collinear starts.", "r²SCAN puts the filled 5f levels of plutonium too high and the empty ones too low, so the real gap may be much wider than r²SCAN's.", "With spin–orbit coupling a gap in r²SCAN is usually too narrow, so it needn't be nearer the real one than the gap without."], "caution": "Some of these results are doubtful; see the notes after them.", "values": {"magnetic_order": "antiferromagnetic", "kind_of_order_is_decided_in_this_method": null, "net_moment_μB_per_formula_unit": 0.0, "site_moments_μB": {"Pu": [4.75, -4.75], "S1": [0.04, -0.04, 0.0], "S2": [0.04, -0.04, 0.0]}, "with_spin_orbit": {"sizes_of_spin_moments_μB": {"Pu": 4.57}}, "without_it_on_the_same_k_points": {"sizes_of_spin_moments_μB": {"Pu": 4.75}}, "list_of_orders": null}, "structure": {"cell": {"a": 7.251, "b": 12.562, "c": 7.048, "beta": 110.12}, "sites": [["Na", "2a", 0, 0, 0], ["Na", "4g", 0, 0.3317, 0], ["Ac", "2d", 0, 0.5, 0.5], ["Pu", "4h", 0, 0.1667, 0.5], ["S", "4i", 0.2309, 0, 0.7368], ["S", "8j", 0.2479, 0.1742, 0.2665]], "relaxed_in": "r²SCAN", "starting_structure": "a calculated one from the Alexandria database"}, "ground_state": {"method": "r²SCAN", "program": "dft", "energy_above_hull_meV_per_atom": 10}, "notes_on_the_results": {"notes": ["Spins are opposed in 1/3 of the Pu–Pu pairs at 4.19 Å.", "The runs that ranked the magnetic orders may have filled the f orbitals differently, so their differences in energy aren't given. Another order may be as low or lower, so the one that is given isn't established.", "In its magnetic order, a distortion shifts atoms by up to 0.02 Å, which is averaged out in the structure that is given.", "The ground state's band edges weren't searched for again with spin–orbit coupling, so its gap with that may be too wide.", "A run with spin–orbit coupling can settle in several states, so it was started both afresh and from the saved density of a run without the coupling. The start from the density gives the values with the coupling, since it ended 5 meV per Pu atom below the fresh start, which had a gap of 0.68 eV. These starts can't rule out a still lower state. Each run that read the density was on the DFT code, and its time includes a repeat of the run that saved it."]}}